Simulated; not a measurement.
{"material": "amorphous Al₃₇Sr₃₅Si₂₈ oxynitride with 15% N", "family": "silicate glasses and oxynitrides", "design": {"base": "Al", "second": "Sr", "second_percent": 35, "third": "Si", "third_percent": 28, "fourth": null, "fourth_percent": 0, "nitrogen": 15}, "nominal_atomic_percent": {"Al": 15.66, "N": 8.65, "O": 49.03, "Si": 11.85, "Sr": 14.81}, "method": "One cell of this glass, which learned potentials quenched from the melt and DFT then relaxed. One cell's values scatter about the glass's. Springs kept the hot anions from pairing. So fast a quench leaves more disorder than a real glass has, and the composition may really crystallise or unmix. VASP then calculated the cells in r²SCAN+rVV10 at one k-point, without spin. A cell counts as relaxed if no force is over 0.15 eV/Å. A learned potential proposes how the ions follow a strain or a field, and directions in which it slides are pinned. That can leave one cell's modulus a fifth too high. The moduli are Voigt's averages, an upper bound. Neighbours are counted within 1.32 times the cation's usual distance to its three nearest anions, and their means are over the cations. The mean bond length averages each kind of bond's median. The formation energy is from the elements' crystals and molecules, whose runs had their own cutoff and k-meshes, with no correction. The electrons' responses are plain r²SCAN's. The spectrum is of independent electrons on a finer mesh, with the empty bands raised by HSE06's shift. Tauc's line is fitted where α is 30,000 to 200,000 per cm, and no gap is given where it ends well below the cells' lowest transitions. The index is at 633 nm, from ε∞ in a finite field, with that spectrum's dispersion.", "check_against_measurements": {"summary": "Against measurements on dense films and bulk glasses of oxides and oxynitrides, this method's mean error, and its root-mean-square error in a change, were: density 1% low and 5% (45 cases); Young's modulus 18% low and 21% (29 cases); index 1% high and 3% (34 cases); dielectric constant κ 3% low and 37% (76 cases); Tauc gap 13% low and 23% (31 cases, and 1 with no value). Over amorphous materials of all sorts, they were 1% high and 2% for 50 bond lengths, and 1% high and 13% for 53 coordination numbers. No formation energy or thermal conductivity was compared.", "properties": {"density": {"bar": "met", "least_change_taken_as_resolved": "12%"}, "Young's modulus": {"bar": "missed, with an error in a change of 21% (23% among films), against a bar of 11% and 64% for predicting no change", "least_change_taken_as_resolved": "26%"}, "refractive index": {"bar": "missed, with an error in a change of 4.1% among films, against a bar of 3.5% and 19% for predicting no change", "least_change_taken_as_resolved": "7%"}, "dielectric constant κ": {"bar": "missed, with an error in a change of 37% (45% among films), against a bar of 15% and 90% for predicting no change", "least_change_taken_as_resolved": "45%"}, "Tauc gap": {"bar": "missed, with an error in a change of 23%, against a bar of 9% and 39% for predicting no change", "least_change_taken_as_resolved": "26%"}, "mean bond length": {"bar": "missed, with an error in a change of 2.7% among films, against a bar of 2% and 22% for predicting no change", "least_change_taken_as_resolved": "4%"}, "mean coordination number": {"bar": "missed, with an error in a change of 13% (15% among films), against a bar of 10% and 69% for predicting no change", "least_change_taken_as_resolved": "17%"}}}, "atoms_in_the_cell": {"Al": 16, "N": 8, "O": 48, "Si": 11, "Sr": 14}, "density_g_per_cm3": 3.502, "youngs_modulus_gpa": 84.339, "mean_coordination": 5.024, "mean_bond_length_angstrom": 2.141, "formation_energy_ev_per_atom": -2.941, "static_dielectric_constant": 9.662, "refractive_index": 1.705, "tauc_gap_ev": 5.138, "bulk_modulus_gpa": 58.235, "shear_modulus_gpa": 33.504, "electronic_dielectric_constant": 2.851, "hse06_gap_between_levels_at_gamma_ev": 4.382, "failures": [], "structure_from_the_learned_potential": {"cubic_cell_side_angstrom": 11.095, "positions_angstrom": {"Al": [[3.744, 5.559, 8.608], [0.825, 1.981, 6.057], [10.844, 4.107, 9.592], [2.792, 10.17, 2.297], [2.068, 6.273, 10.819], [7.121, 7.709, 4.007], [7.598, 1.019, 6.822], [5.34, 0.082, 0.891], [9.437, 8.21, 7.24], [8.999, 3.291, 6.623], [7.469, 6.397, 6.187], [7.434, 4.556, 2.493], [1.201, 7.464, 8.274], [2.321, 6.913, 3.082], [8.894, 1.897, 9.605], [0.641, 8.817, 0.388]], "N": [[0.216, 10.797, 8.763], [7.856, 2.781, 10.82], [10.615, 6.887, 7.737], [8.542, 7.881, 5.44], [9.379, 5.256, 10.113], [6.075, 6.642, 5.047], [1.358, 7.786, 10.115], [7.961, 6.647, 7.952]], "O": [[10.353, 9.908, 11.037], [2.82, 2.382, 2.255], [10.411, 2.831, 5.681], [2.26, 6.245, 1.475], [10.918, 8.193, 1.833], [2.697, 8.654, 3.229], [6.037, 1.043, 7.617], [3.73, 5.828, 10.332], [0.983, 6.42, 4.082], [5.331, 1.928, 0.728], [7.942, 10.454, 6.501], [2.409, 6.242, 7.747], [8.077, 4.741, 6.089], [4.665, 9.88, 7.503], [8.665, 0.19, 9.719], [9.081, 9.018, 8.788], [1.765, 2.487, 4.637], [9.013, 4.792, 3.147], [1.109, 4.787, 10.462], [7.225, 2.758, 2.383], [1.708, 8.999, 7.389], [7.728, 2.2, 5.578], [1.949, 10.008, 0.757], [0.964, 0.252, 6.149], [8.438, 2.18, 7.926], [2.45, 2.01, 9.915], [10.008, 4.368, 7.87], [6.752, 4.804, 9.467], [6.335, 7.484, 9.983], [3.763, 3.762, 8.38], [5.048, 10.179, 10.655], [4.701, 4.157, 5.229], [3.475, 1.133, 7.757], [9.163, 10.35, 4.013], [3.683, 6.21, 3.981], [1.763, 0.157, 3.26], [0.17, 2.057, 2.427], [7.34, 5.18, 0.855], [5.29, 6.066, 7.902], [6.732, 9.415, 4.371], [7.329, 7.597, 2.326], [4.603, 0.416, 5.425], [7.157, 0.389, 1.205], [10.465, 9.41, 6.438], [10.489, 2.474, 9.94], [1.537, 2.869, 7.412], [5.755, 4.953, 2.931], [4.43, 10.776, 2.309]], "Si": [[9.465, 5.876, 8.457], [5.091, 5.464, 4.336], [2.751, 2.443, 8.409], [1.599, 1.806, 3.141], [7.907, 4.485, 10.61], [6.559, 6.358, 8.898], [6.968, 2.012, 0.943], [8.195, 9.638, 5.114], [9.914, 10.229, 9.479], [4.683, 0.322, 7.01], [0.559, 10.205, 7.239]], "Sr": [[6.673, 9.731, 8.99], [4.391, 8.998, 5.177], [10.184, 5.607, 5.083], [5.44, 6.912, 0.984], [2.354, 4.803, 5.687], [2.942, 10.018, 9.449], [0.721, 1.058, 0.177], [9.214, 1.948, 3.662], [4.859, 1.962, 3.639], [8.641, 9.474, 1.674], [3.485, 3.546, 0.323], [5.975, 3.569, 7.222], [10.581, 5.815, 1.511], [0.329, 9.261, 4.153]]}}, "structure_relaxed_by_dft": {"cubic_cell_side_angstrom": 11.053, "positions_angstrom": {"Al": [[3.766, 5.525, 8.517], [0.827, 1.957, 6.026], [10.825, 4.079, 9.58], [2.756, 10.175, 2.328], [2.101, 6.263, 10.752], [7.051, 7.692, 3.978], [7.576, 0.987, 6.816], [5.356, 0.011, 0.958], [9.399, 8.16, 7.212], [8.986, 3.258, 6.612], [7.441, 6.356, 6.145], [7.285, 4.608, 2.424], [1.221, 7.428, 8.199], [2.297, 6.934, 3.069], [8.891, 1.87, 9.59], [0.686, 8.76, 0.387]], "N": [[0.257, 10.758, 8.71], [7.859, 2.77, 10.805], [10.607, 6.833, 7.667], [8.494, 7.849, 5.395], [9.358, 5.237, 10.082], [6.049, 6.588, 5.015], [1.391, 7.77, 10.035], [7.977, 6.644, 7.893]], "O": [[10.392, 9.886, 11.016], [2.819, 2.445, 2.239], [10.374, 2.805, 5.629], [2.376, 6.314, 1.444], [10.91, 8.114, 1.813], [2.625, 8.682, 3.288], [6.018, 1.028, 7.621], [3.749, 5.823, 10.232], [0.933, 6.326, 3.968], [5.309, 1.815, 0.588], [7.912, 10.376, 6.515], [2.441, 6.228, 7.66], [8.041, 4.695, 6.091], [4.686, 9.804, 7.572], [8.661, 0.165, 9.735], [9.102, 8.963, 8.782], [1.799, 2.486, 4.636], [8.871, 4.806, 3.095], [1.119, 4.79, 10.449], [7.052, 2.802, 2.356], [1.747, 8.954, 7.303], [7.682, 2.164, 5.562], [2.002, 9.938, 0.756], [0.974, 0.229, 6.067], [8.45, 2.125, 7.901], [2.458, 2.076, 9.944], [9.988, 4.316, 7.859], [6.773, 4.743, 9.339], [6.336, 7.433, 9.897], [3.77, 3.733, 8.308], [5.107, 9.886, 10.806], [4.637, 4.134, 5.163], [3.452, 1.069, 7.824], [9.074, 10.321, 3.983], [3.611, 6.282, 4.069], [1.621, 0.247, 3.118], [0.147, 2.292, 2.428], [7.192, 5.18, 0.776], [5.309, 6.031, 7.801], [6.634, 9.375, 4.407], [7.236, 7.607, 2.294], [4.527, 0.357, 5.463], [7.161, 0.394, 1.277], [10.431, 9.36, 6.411], [10.48, 2.449, 9.941], [1.527, 2.819, 7.404], [5.601, 5.02, 2.84], [4.377, 10.807, 2.364]], "Si": [[9.459, 5.844, 8.417], [5.014, 5.469, 4.297], [2.746, 2.425, 8.412], [1.567, 1.913, 3.109], [7.876, 4.472, 10.553], [6.571, 6.312, 8.814], [6.917, 2.002, 0.924], [8.124, 9.592, 5.097], [9.934, 10.186, 9.459], [4.661, 0.285, 7.045], [0.586, 10.157, 7.187]], "Sr": [[6.701, 9.675, 9.017], [4.287, 8.84, 5.303], [10.102, 5.582, 5.013], [5.316, 7.102, 0.901], [2.29, 4.78, 5.649], [2.978, 9.915, 9.454], [0.772, 1.074, 0.248], [9.095, 1.98, 3.592], [4.795, 1.928, 3.694], [8.629, 9.403, 1.619], [3.611, 3.588, 0.356], [5.951, 3.536, 7.128], [10.609, 5.705, 1.542], [0.28, 9.278, 4.128]]}}, "run_times": ["melt and quench on the learned potential PET-MAD-S 1.6 (with VASP's single points, to correct its pressure), 6 runs (97 to 104 atoms): 7,102 to 10,450 s each on 4 vCPUs (AMD EPYC).", "r²SCAN+rVV10 relaxation in VASP, 6 runs (97 to 104 atoms): 353 to 974 s each on 16 vCPUs (AMD EPYC, Intel Xeon).", "r²SCAN response to a field in VASP, 4 runs (97 to 102 atoms): 1,042 to 1,451 s each on 16 vCPUs (AMD EPYC).", "r²SCAN+rVV10 force constants in VASP, 4 runs (97 to 102 atoms): 403 to 619 s each on 16 vCPUs (AMD EPYC, Intel Xeon).", "r²SCAN+rVV10 elastic constants in VASP, 6 runs (97 to 104 atoms): 592 to 1,307 s each on 16 vCPUs (AMD EPYC, Intel Xeon).", "HSE06 levels in VASP, 4 runs (97 to 102 atoms): 141 to 295 s each on 16 vCPUs (AMD EPYC).", "r²SCAN optical spectrum in VASP, 4 runs (97 to 102 atoms): 340 to 524 s each on 16 vCPUs (AMD EPYC, Intel Xeon)."]}